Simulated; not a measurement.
{"formula": "NiV2S4", "space_group": "C2/m", "property": "vacancy", "of": {"defect": "S vacancy", "site": ["S", "4i", 0.3655, 0, 0.0216], "charge": 0}, "method": {"name": "r²SCAN supercell, relaxed in a fixed cell", "program": "dft", "known_error": "In 25 pure metals the vacancy's energy was 0.3 eV from the measured one on average and up to 1.1 eV off; no alloy or metallic compound was checked, and of magnetic compounds only two oxides, whose O vacancies were 0.3 and 0.9 eV too high."}, "notes": ["It is in a ferrimagnetic supercell of 63 atoms that repeats every 10.3 Å.", "In the compound the chemical potential of S is at most its element's, and wherever it is lower, the vacancy costs less by as much.", "An element's sites are numbered in the order in which the structure lists them.", "The remaining notes are on the crystal's structure and ground state.", "Without a U, r²SCAN can turn an insulating sulfide or selenide with moments into a metal, as r²SCAN did GaV₄S₈ in our tests, though most such metals had no gap in HSE06 either.", "r²SCAN can give a metal moments that are too large, or that the real one lacks, and can choose the wrong order."], "structure": {"cell": {"a": 12.39, "b": 3.44, "c": 5.863, "beta": 115.76}, "sites": [["Ni", "2a", 0, 0, 0], ["V", "4i", 0.2623, 0, 0.2965], ["S", "4i", 0.1158, 0, 0.4477], ["S", "4i", 0.3655, 0, 0.0216]], "relaxed_in": "r²SCAN", "starting_structure": "a calculated one from the Materials Project"}, "values": {"formation_energy_with_its_atom_put_in_its_element_eV": 2.36, "the_same_with_no_atom_moved_eV": 2.85, "element_as": "orthorhombic S₈ (space group Fddd)", "change_of_net_moment_muB": 2.0}, "ground_state": {"method": "r²SCAN", "program": "dft", "energy_above_hull_meV_per_atom": 10, "magnetic_order": "ferrimagnetic"}, "notes_on_the_results": {"notes": ["Of the sites that DFT relaxed, the cheapest is S2.", "Relaxing moves the nearest atoms: 2 Ni by 0.18 Å outwards; 3 V by 0.13 Å outwards on average.", "A learned potential (PET-OMat) gave DFT its first guesses, and found no other low minimum by pushing the atoms around this vacancy. Also relaxed: S1, 0.57 eV higher (its largest move is V's 0.33 Å). That comparison is only on the relaxation's coarser k-points."]}, "run_times": {"this_property": ["The learned potential PET-OMat, relaxations of a supercell with a vacancy (62 atoms, 2 defect positions): 32 s on 16 vCPUs (AMD EPYC).", "r²SCAN relaxation in a fixed cell, 4 runs (16 k-points, spin-polarised): from 75 s (63 atoms, 5 steps) to 2.6 min (62 atoms, 7 steps) on 16 vCPUs (AMD EPYC), summing to 6.8 min.", "r²SCAN single point, 4 runs (spin-polarised): from 23 s (7 atoms, 1,296 k-points) to 6.3 min (62 atoms, 144 k-points) on 16 vCPUs (AMD EPYC), summing to 8.9 min.", "r²SCAN single point (7 atoms, 144 k-points, spin-polarised): 14 s on 4 vCPUs (AMD EPYC).", "Together these used 4.3 vCPU-hours.", "Its runs, timed or not, include those on the perfect crystal, but not any shared ones behind its element's energy."]}}